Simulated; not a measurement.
{"formula": "C15H12BrN3O", "space_group": "P2_1", "property": "electric field gradients and quadrupole couplings", "method": {"name": "r²SCAN+rVV10", "program": "dft", "known_error": "In our tests on 74 crystals, 83 quadrupole couplings of various elements lay typically 10% from the measured ones, and within 25% four times in five, though small ones can be far off."}, "notes": ["The gradients are for atoms at rest. Vzz is the tensor's principal value of largest size. A coupling is the size of eQVzz/h, for the isotope's tabulated quadrupole moment Q (Stone, IAEA, INDC(NDS)-0833, 2021). A site's number counts its element's sites in the structure's order.", "Our tests had no ²H, and no ¹⁴N in a molecule. Where water or a CH₃, NH₃ or NH₄ group turns, a measured coupling is an average, and can be far smaller.", "The remaining notes are on the crystal's structure and ground state.", "In a crystal of molecules, the gap in r²SCAN+rVV10 was typically 35 to 45% narrower than by G₀W₀ in our tests."], "caution": "Some of these results are doubtful; see the notes after them.", "values": {"sites": {"C1": {"Vzz_1e21_V_per_m2": 3.16, "asymmetry": 0.05}, "C2": {"Vzz_1e21_V_per_m2": 3.16, "asymmetry": 0.04}, "C3": {"Vzz_1e21_V_per_m2": 3.09, "asymmetry": 0.14}, "C4": {"Vzz_1e21_V_per_m2": 2.92, "asymmetry": 0.13}, "C5": {"Vzz_1e21_V_per_m2": 3.27, "asymmetry": 0.15}, "C6": {"Vzz_1e21_V_per_m2": 3.69, "asymmetry": 0.04}, "C7": {"Vzz_1e21_V_per_m2": 4.39, "asymmetry": 0.26}, "C8": {"Vzz_1e21_V_per_m2": 3.12, "asymmetry": 0.04}, "C9": {"Vzz_1e21_V_per_m2": 2.19, "asymmetry": 0.55}, "C10": {"Vzz_1e21_V_per_m2": 2.11, "asymmetry": 0.83}, "C11": {"Vzz_1e21_V_per_m2": 4.64, "asymmetry": 0.15}, "C12": {"Vzz_1e21_V_per_m2": 3.07, "asymmetry": 0.08}, "C13": {"Vzz_1e21_V_per_m2": 2.98, "asymmetry": 0.13}, "C14": {"Vzz_1e21_V_per_m2": 3.57, "asymmetry": 0.13}, "C15": {"Vzz_1e21_V_per_m2": 3.68, "asymmetry": 0.51}, "H1": {"Vzz_1e21_V_per_m2": 2.88, "asymmetry": 0.05, "isotope": "2H", "quadrupole_coupling_size_MHz": 0.199, "highest_NQR_line_MHz": 0.152}, "H2": {"Vzz_1e21_V_per_m2": 2.87, "asymmetry": 0.05, "isotope": "2H", "quadrupole_coupling_size_MHz": 0.198, "highest_NQR_line_MHz": 0.151}, "H3": {"Vzz_1e21_V_per_m2": 2.84, "asymmetry": 0.05, "isotope": "2H", "quadrupole_coupling_size_MHz": 0.196, "highest_NQR_line_MHz": 0.15}, "H4": {"Vzz_1e21_V_per_m2": 2.88, "asymmetry": 0.07, "isotope": "2H", "quadrupole_coupling_size_MHz": 0.199, "highest_NQR_line_MHz": 0.153}, "H5": {"Vzz_1e21_V_per_m2": 2.88, "asymmetry": 0.08, "isotope": "2H", "quadrupole_coupling_size_MHz": 0.199, "highest_NQR_line_MHz": 0.153}, "H6": {"Vzz_1e21_V_per_m2": 2.85, "asymmetry": 0.05, "isotope": "2H", "quadrupole_coupling_size_MHz": 0.197, "highest_NQR_line_MHz": 0.15}, "H7": {"Vzz_1e21_V_per_m2": 2.68, "asymmetry": 0.02, "isotope": "2H", "quadrupole_coupling_size_MHz": 0.185, "highest_NQR_line_MHz": 0.14}, "H8": {"Vzz_1e21_V_per_m2": 2.84, "asymmetry": 0.06, "isotope": "2H", "quadrupole_coupling_size_MHz": 0.196, "highest_NQR_line_MHz": 0.15}, "H9": {"Vzz_1e21_V_per_m2": 2.62, "asymmetry": 0.04, "isotope": "2H", "quadrupole_coupling_size_MHz": 0.181, "highest_NQR_line_MHz": 0.138}, "H10": {"Vzz_1e21_V_per_m2": 2.86, "asymmetry": 0.05, "isotope": "2H", "quadrupole_coupling_size_MHz": 0.197, "highest_NQR_line_MHz": 0.151}, "H11": {"Vzz_1e21_V_per_m2": 2.84, "asymmetry": 0.07, "isotope": "2H", "quadrupole_coupling_size_MHz": 0.197, "highest_NQR_line_MHz": 0.151}, "H12": {"Vzz_1e21_V_per_m2": 2.83, "asymmetry": 0.03, "isotope": "2H", "quadrupole_coupling_size_MHz": 0.196, "highest_NQR_line_MHz": 0.148}, "O": {"Vzz_1e21_V_per_m2": -17.7, "asymmetry": 0.27, "isotope": "17O", "quadrupole_coupling_size_MHz": 11.0, "highest_NQR_line_MHz": 3.25}, "N1": {"Vzz_1e21_V_per_m2": 5.06, "asymmetry": 0.39, "isotope": "14N", "quadrupole_coupling_size_MHz": 2.5, "highest_NQR_line_MHz": 2.12}, "N2": {"Vzz_1e21_V_per_m2": -1.36, "asymmetry": 0.85, "isotope": "14N", "quadrupole_coupling_size_MHz": 0.675, "highest_NQR_line_MHz": 0.649}, "N3": {"Vzz_1e21_V_per_m2": 9.74, "asymmetry": 0.48, "isotope": "14N", "quadrupole_coupling_size_MHz": 4.81, "highest_NQR_line_MHz": 4.19}, "Br": {"Vzz_1e21_V_per_m2": 77.0, "asymmetry": 0.03, "Vzz_axis": "towards a neighbouring C", "isotope": "79Br", "quadrupole_coupling_size_MHz": 575, "highest_NQR_line_MHz": 287}}}, "structure": {"cell": {"a": 7.221, "b": 5.509, "c": 16.298, "beta": 89.91}, "sites": [["C", "2a", 0.1345, -0.0189, 0.418], ["C", "2a", 0.1681, 0.39, 0.9609], ["C", "2a", 0.1764, 0.0394, 0.4988], ["C", "2a", 0.1882, 0.1334, 0.3544], ["C", "2a", 0.1965, 0.425, 0.0442], ["C", "2a", 0.2229, 0.5664, 0.9049], ["C", "2a", 0.2465, 0.5, 0.2232], ["C", "2a", 0.2712, 0.2533, 0.5157], ["C", "2a", 0.2796, 0.6386, 0.0725], ["C", "2a", 0.283, 0.3486, 0.3708], ["C", "2a", 0.307, 0.6914, 0.1608], ["C", "2a", 0.3074, 0.7787, 0.9324], ["C", "2a", 0.3233, 0.4073, 0.4522], ["C", "2a", 0.3356, 0.8145, 0.0156], ["C", "2a", 0.3525, 0.5126, 0.3035], ["H", "2a", 0.0596, 0.816, 0.4042], ["H", "2a", 0.1033, 0.2245, 0.9396], ["H", "2a", 0.1335, 0.9193, 0.5482], ["H", "2a", 0.1509, 0.2851, 0.0864], ["H", "2a", 0.1547, 0.0818, 0.292], ["H", "2a", 0.2008, 0.5371, 0.8399], ["H", "2a", 0.2492, 0.3168, 0.1983], ["H", "2a", 0.3025, 0.3024, 0.5786], ["H", "2a", 0.3565, 0.7007, 0.3243], ["H", "2a", 0.3503, 0.9161, 0.8887], ["H", "2a", 0.3957, 0.5748, 0.4659], ["H", "2a", 0.4011, 0.9784, 0.0379], ["O", "2a", 0.3693, 0.8846, 0.1846], ["N", "2a", 0.3208, 0.5749, 0.6925], ["N", "2a", 0.3928, 0.7542, 0.7045], ["N", "2a", 0.4495, 0.9592, 0.7196], ["Br", "2a", 0.0186, 0.0782, 0.759]], "relaxed_in": "r²SCAN+rVV10", "starting_structure": "a measured one from the Crystallography Open Database"}, "ground_state": {"method": "r²SCAN+rVV10", "program": "dft", "energy_above_hull_meV_per_atom": 327, "magnetic_order": "none"}, "notes_on_the_results": {"notes": ["Among the atoms of Br, Vzz lies along 2 different directions.", "By Löwdin's projections, Br's p orbital along the axis of Vzz holds 1.19 electrons, and the two across it 1.95 each on average. These counts move charge from anions to cations, so they compare only between sites with like neighbours, and to about 0.03 electron. In our tests such counts followed large changes of a gradient, but not always those of about 10%.", "Where the asymmetry is near 1, Vzz's sign and axis say little.", "The remaining notes are on the crystal's structure and ground state.", "Its volume ends 8% smaller than in the measured structure from which it began. The calculation leaves out thermal and zero-point expansion."]}, "run_times": {"this_property": ["r²SCAN+rVV10 single point with electric field gradients (64 atoms, 72 k-points): 26 s on 16 vCPUs (AMD EPYC).", "r²SCAN+rVV10 single point (64 atoms, 72 k-points): 35 s on 16 vCPUs (AMD EPYC).", "Together these used 16 vCPU-minutes."]}}